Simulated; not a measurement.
{"formula": "CrTi3V2(PO4)6", "space_group": "R3", "property": "Bader charges", "method": {"name": "r²SCAN+U (U = 1 eV on Cr, 1.4 eV on Ti and 1 eV on V), with Bader's analysis of the density", "program": "our DFT code", "known_error": "In our tests on over 100 crystals, our DFT code's and VASP's mean charges of an element differed by 0.01 e in the median, and by about 0.3 e at most, in perchlorates, where our DFT code's match a calculation with all the electrons."}, "notes": ["Sites are numbered by element in the order of the structure's list, and are given only where an element's atoms differ by 0.05 e or more.", "A Bader charge is not an oxidation state: in a salt it's usually smaller, and in an alloy it also counts how the atoms share the space.", "Our own script averages the atoms' charges, and gives any maximum of the density on a bond between two like atoms of a non-metal or metalloid to those atoms.", "The remaining notes are on the crystal's structure and ground state.", "In our tests on oxides, the gap in r²SCAN with a U missed measured ones by 0.5 eV on average, and was about as often too wide as too narrow.", "r²SCAN+U can choose the wrong magnetic order, or give one to a crystal that really has none."], "caution": "The crystal's structure or ground state is in some doubt; see the notes after the results.", "structure": {"cell": {"a": 8.58, "c": 20.632}, "sites": [["Cr", "3a", 0, 0, -0.002], ["Ti", "3a", 0, 0, 0.2132], ["Ti", "3a", 0, 0, 0.5042], ["Ti", "3a", 0, 0, 0.7174], ["V", "3a", 0, 0, 0.3586], ["V", "3a", 0, 0, 0.8573], ["P", "9b", 0.0049, 0.2928, 0.1065], ["P", "9b", 0.0008, 0.7044, 0.6099], ["O", "9b", 0.0014, 0.7989, 0.6714], ["O", "9b", 0.0175, 0.1952, 0.1672], ["O", "9b", 0.0123, 0.833, 0.2802], ["O", "9b", 0.0248, 0.1938, 0.7833], ["O", "9b", 0.1349, 0.4752, 0.7121], ["O", "9b", 0.1484, 0.675, 0.2167], ["O", "9b", 0.1699, 0.4862, 0.1032], ["O", "9b", 0.1695, 0.6876, 0.6001]], "relaxed_in": "r²SCAN+U (U = 1 eV on Cr, 1.4 eV on Ti and 1 eV on V)", "starting_structure": "a calculated one from the Materials Project"}, "values": {"mean_charges_e": {"Cr": 2.01, "Ti": 2.37, "V": 1.63, "P": 3.91, "O": -1.49}, "charges_of_unlike_sites_e": {"Ti1": 2.47, "Ti2": 2.47, "Ti3": 2.18, "O1": -1.52, "O2": -1.44, "O3": -1.5, "O4": -1.53, "O5": -1.5, "O6": -1.44, "O7": -1.5, "O8": -1.5}, "mean_basin_volumes_Å3": {"Cr": 7.6, "Ti": 7.2, "V": 11.9, "P": 2.8, "O": 15.2}}, "ground_state": {"method": "r²SCAN+U", "program": "our DFT code", "energy_above_hull_meV_per_atom": 8, "magnetic_order": "ferrimagnetic", "kind_of_order_is_decided_in_this_method": false}, "notes_on_the_results": {"notes": ["The remaining notes are on the crystal's structure and ground state.", "The magnetic order is undecided, since the lowest states are too close to rank with confidence."]}, "run_times": {"this_property": ["Our DFT code, r²SCAN+U single point with Bader charges (36 atoms, 128 k-points, spin-polarised): 1.8 min on 16 vCPUs (AMD EPYC)."]}}